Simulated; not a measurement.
{"formula": "Ba4ZnTiTa2O12", "space_group": "P4/mmm", "property": "band gap under pressure", "method": {"name": "r²SCAN, from cells of slightly less and more volume with the shape and atoms relaxed, at 0 K", "program": "dft", "known_error": "In our tests of r²SCAN on nine mostly stiff crystals without moments, the gap's dE/d ln V was on average 1.0 eV from the measured one and its dE/dP 7 meV per GPa, though a soft crystal's error per GPa can be many times that."}, "notes": ["The slopes leave out spin–orbit coupling, which can change them.", "The remaining notes are on the crystal's structure and ground state.", "The gap in r²SCAN is typically 20 to 30% too narrow, by our tests."], "structure": {"cell": {"a": 5.744, "c": 8.15}, "sites": [["Ba", "4i", 0, 0.5, 0.2412], ["Zn", "1a", 0, 0, 0], ["Ti", "1d", 0.5, 0.5, 0.5], ["Ta", "1b", 0, 0, 0.5], ["Ta", "1c", 0.5, 0.5, 0], ["O", "2g", 0, 0, 0.2627], ["O", "2h", 0.5, 0.5, 0.2555], ["O", "4j", 0.2591, 0.2591, 0], ["O", "4k", 0.2522, 0.2522, 0.5]], "relaxed_in": "r²SCAN", "starting_structure": "a calculated one from the Materials Project"}, "values": {"gap_slope_with_pressure_meV_per_GPa": -18.0, "gap_slope_with_log_volume_eV": 2.92, "least_direct_gap_slope_with_log_volume_eV": null, "hydrostatic_bulk_modulus_GPa": 163}, "ground_state": {"method": "r²SCAN", "program": "dft", "energy_above_hull_meV_per_atom": 18, "band_gap_eV": 1.66, "band_gap_with_spin_orbit_eV": 1.65, "magnetic_order": "none"}, "notes_on_the_results": {"notes": ["With 2% less and more volume (steps of 0.02 in ln V), and the shape and atoms relaxed, the pressure changes by +3.41 and −3.10 GPa, which is a bulk modulus of 163 GPa. Each 1% of volume changes a by 0.33% and c by 0.35%.", "The r²SCAN gap changes by −61 meV when squeezed and by +56 meV when stretched, so dE/d ln V is 2.92 eV and dE/dP is −18.0 meV per GPa.", "The least direct gap is given no slope, since the cell folds the bands of a smaller one.", "The remaining notes are on the crystal's structure and ground state.", "Another structure of this formula, one from the Materials Project in space group I4_1/amd, lies 10 meV per atom below the crystal."]}, "run_times": {"this_property": ["r²SCAN relaxation in a fixed cell, 5 runs (20 atoms, 150 k-points): from 14 s (3 steps) to 28 s (5 steps) on 16 vCPUs (Intel Xeon), summing to 1.7 min.", "r²SCAN single point with band energies, 3 runs (20 atoms, 36 k-points): from 13 s (bands at 16 k-points) to 18 s (bands at 27 k-points) on 4 vCPUs (Intel Xeon), summing to 44 s.", "Together these used 30 vCPU-minutes."]}}